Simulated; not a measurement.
{"formula": "AlBr3·6H2O", "space_group": "R-3c", "property": "spin–orbit splittings at the band edges", "method": {"name": "r²SCAN with spin–orbit coupling", "program": "dft", "known_error": "In our tests on 11 semiconductors with no atom heavier than tellurium, r²SCAN's split-off energies were typically 5% under the measured ones (in Carrier and Wei, arXiv:cond-mat/0403409), while its gaps are usually too narrow, and its spin splittings have had only one test against measurement (Sakano et al., arXiv:1205.3005)."}, "notes": ["The bands, and so the gap, were made self-consistent with spin–orbit coupling, with no atom moved.", "The crystal has an inversion, which with time reversal keeps every level twofold, so no band's spins are split.", "The remaining notes are on the crystal's structure and ground state.", "In a crystal of molecules, the gap in r²SCAN+rVV10 was typically 35 to 45% narrower than by G₀W₀ in our tests."], "values": {"r²SCAN_gap_without_the_coupling_eV": 4.84, "r²SCAN_gap_with_the_coupling_eV": 4.8, "valence_top_at": "Γ", "conduction_bottom_at": "Γ", "valence_spin_splitting_meV": 0, "valence_spin_splitting_coefficient_α_eV_Å": 0, "conduction_spin_splitting_meV": 0, "conduction_spin_splitting_coefficient_α_eV_Å": 0}, "structure": {"cell": {"a": 12.336, "c": 11.718}, "sites": [["Al", "6b", 0, 0, 0], ["O", "36f", 0.0325, 0.1369, 0.0934], ["H", "36f", 0.0055, 0.1962, 0.4123], ["H", "36f", 0.0717, 0.1791, 0.6429], ["Br", "18e", 0.728, 0, 0.25]], "relaxed_in": "r²SCAN+rVV10", "starting_structure": "a guess, made by putting other elements into another crystal's structure, and relaxing or resizing it with learned potentials"}, "ground_state": {"method": "r²SCAN+rVV10", "program": "dft", "energy_above_hull_meV_per_atom": 0, "magnetic_order": "none"}, "notes_on_the_results": {"notes": ["Without the coupling, neither edge is a threefold level that lies clear of the other bands, so no split-off energy is given."]}, "run_times": {"this_property": ["r²SCAN single point (44 atoms, 3×3×3 k-mesh): 12 s on 4 vCPUs (Intel Xeon).", "r²SCAN single point (44 atoms, 100 k-points): 9 s on 16 vCPUs (Intel Xeon).", "r²SCAN single point with band energies (44 atoms, 3×3×3 k-mesh, bands at 37 k-points): 13 s on 16 vCPUs (Intel Xeon).", "r²SCAN single point with band energies (44 atoms, 3×3×3 k-mesh, bands at 3 k-points): 24 s on 4 vCPUs (Intel Xeon).", "r²SCAN+SOC single point with band energies (44 atoms, 3×3×3 k-mesh, with a search for the band edges over many further k-points): 23 s on 16 vCPUs (Intel Xeon).", "Together these used 14 vCPU-minutes."]}}